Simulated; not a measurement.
{"fragment": "SiH2Cl2", "formula": "SiH2Cl2", "covered_by": "acac*, 4 in the cell, or 2.6 a nm²", "abbreviations": {"acac": "acetylacetonate, C5H7O2"}, "face": "CoSi(100)", "about": "Part of a network of reactions for the thermal atomic layer deposition of CoSi on itself. The slab was cut from the crystal at rev-vdW-DF2's lattice (a = 4.419 Å), and is 7.5 Å thick, with its lowest 50% of atoms held and Co and Si outermost. In rev-vdW-DF2 it had the lowest surface energy, by only 1 to 3%, of 29 endings of 6 low-index faces that aren't polar, each in its smallest cell, at chemical potentials midway between those of the film's equilibria with its two neighbouring solids. In rev-vdW-DF2's tests of this slab with Cl, CO and an adatom, a finer k-mesh than the energies' moved an energy of adsorption by up to 0.008 eV (0.5%), a wider cell (where the site was the same) by 0.005 eV (0.3%), and more held layers by 0.01 eV (0.7%), where the percentages are of those energies' mean size. The clean slab has no moment in rev-vdW-DF2, but r²SCAN+rVV10 has a magnetic state that is 20 meV an atom lower, which isn't used.", "method": "Plane-wave PAW DFT in our DFT code. rev-vdW-DF2 made the structures and vibrations, from starts that learned potentials proposed, and r²SCAN+rVV10, optB88-vdW and RPBE are single points on those structures. optB88-vdW is close kin to rev-vdW-DF2, so their agreement shows little. RPBE has no dispersion, so it binds large fragments too weakly, to the slab and to each other. A star marks what is adsorbed. Energies are electronic, with no zero-point energy unless they say so. PET-MAD ran with D3 dispersion. The slab is Co64Si64, with its lowest 64 atoms held, in a cell of 1.56 nm² by 27.5 Å, with a dipole correction. Its k-mesh is 2×2 shifted for structures and 2×2 shifted for energies, which are extrapolated from a Gaussian smearing of 0.2 eV. Each energy had a search for lower electronic states. rev-vdW-DF2's also tested for a magnet, and the other methods have spin only where it found one. In a bond or a structure the slab's atoms are marked (s) and the layer's (l), and z is from the slab's highest atom under the layer alone. Atoms count as bonded within 1.22 times the sum of their covalent radii plus 0.1 Å, and hollows of different stacking aren't told apart. Wavenumbers are with the slab held still, so by the reduced mass the stretch of a bond to one of its atoms is too low, by up to about half where that atom is much the lighter. The layer is held still too, so the stretch of a heavy atom's bond to one of its light atoms can be several times too low. The layer's copies are spectators, and whatever the equation names is added to them. Every structure has that same count, which stay whole on the slab but are arranged anew, and its energy is taken against the layer alone, as its own search arranged it, which needn't be the lowest way. What is added can squeeze the spectators into the rest of a small cell, which can cost more than on a wide face at this coverage. Only a metal atom that is added, bare or in a complex, may bond to spectators, and not if one of its ligands is their like. Any other bond to one counts as another species, and so as another step. Whether such a layer would form, or last at a process's temperature, isn't tested here.", "the_layer_alone_in_rev-vdW-DF2": {"copies_by_their_bonds": {"C to 1 Co (×3); O to 1 Si (×2)": 1, "C to 1 Co (×2); O to 1 Si (×2)": 1, "C to 1 Co; C to 1 Co and 1 Si; O to 1 Si (×2)": 1, "O to 1 Co; O to 1 Si": 1}}, "known_errors": ["Against 9 binding energies of H, O and small molecules on Ru, Rh and Ir, derived from measurements, the mean absolute error was 0.33 eV (29% of the mean size) in rev-vdW-DF2, 0.49 (43%) in r²SCAN+rVV10, 0.33 (29%) in optB88-vdW and 0.29 (25%) in RPBE. In rev-vdW-DF2, all of them were too strong. RPBE's error is mostly that of NH₃ and two alkanes, which it binds too weakly or not at all. In rev-vdW-DF2, 7 differences between them of over 0.2 eV (0.61 on average) were 25% off, and 100% had the right sign. So rev-vdW-DF2 missed our pass mark (0.2 eV and 25%, with differences under 50% off and 85% right in sign). Trends between faces are barely tested. No measured case had a halogen, a precursor or a large ligand, or was on Mo or a compound.", "That check is of clean faces. Among spectators only two values were checked, water's binding among O on Ru and CO's barrier to burning among O on Rh (with 0.44 of a layer, against the measured 0.5), and the mean absolute error was 0.18 eV (20% of the mean size) in rev-vdW-DF2, 0.33 (37%) in r²SCAN+rVV10, 0.18 (21%) in optB88-vdW and 0.27 (30%) in RPBE. These are too few for a pass.", "A lower arrangement may exist. A fragment that is no step's reactant has seldom had such a start.", "Of 161 random states and tops on covered faces, a search twice as long from another seed found one lower by over 0.1 eV for 29 (18%), by 1.12 eV at most, and only a higher one for 25. It found one for 1 of the 2 that had none.", "In 14 random cases with no spin in the narrower cells, VASP's r²SCAN+rVV10 gave the saddles' heights over their two ends within 0.008 eV of this program's on average (1.0% of their mean size), and 0.04 eV at worst."], "search": "The learned potential PET-MAD relaxed 56 starts, and then 32 changes to the lowest. The starts brought the free molecule down onto the layer or into a hole in it, or took its poses from the clean face, so a lower form may lie behind a barrier. Some were set aside, as it broke up (9 starts); it bonded to a spectator (1 start); two spectators came within bonding distance (1 start). Another learned potential relaxed the lowest again. DFT relaxed 4 of the proposed structures.", "reaction": "SiH2Cl2(g) → SiH2Cl2*", "its_energy_eV": {"covered": {"rev-vdW-DF2": -0.52, "r²SCAN+rVV10": -0.54, "optB88-vdW": -0.66, "RPBE": 0.16, "range": "0.82 eV, 174% of their mean size (0.14 eV without RPBE)", "signs": "differ, but only by RPBE's"}, "clean": {"rev-vdW-DF2": -1.66, "r²SCAN+rVV10": -1.88, "optB88-vdW": -1.6, "RPBE": -0.72}}, "rise_from_the_clean_face_eV": {"rev-vdW-DF2": 1.15, "r²SCAN+rVV10": 1.34, "optB88-vdW": 0.94, "RPBE": 0.88, "range": "0.46 eV, 43% of their mean size (0.40 eV without RPBE)", "signs": "agree"}, "in_rev-vdW-DF2": {"bonded": "it lies clear of the slab", "bonded_on_the_clean_face": "Si to 1 Co; H to 1 Co; Cl to 1 Co", "bonds_to_the_slab_Å": "none, and the nearest contact is 3.36 Å", "own_bonds_Å": {"Cl1–Si2": 2.07, "Si2–H3": 1.47, "Si2–H4": 1.48, "Si2–Cl5": 2.08}, "bader_charge_e": -0.02, "bader_charges_e": {"Cl1": -0.75, "Si2": 2.73, "H3": -0.61, "H4": -0.63, "Cl5": -0.76}, "work_function_eV": {"the_layer_alone": 3.63, "with_it": 4.0}, "wavenumbers_cm-1": "24 31 36 45 73 146 178 479 527 604 713 819 898 2209 2281", "to_the_nearest_spectators_Å": ["H3–H(l) 2.37", "Si2–H(l) 2.86", "Si2–O(l) 2.96"], "structure_Å": "Cl1 0.00 0.00 4.81; Si2 -0.04 -1.96 4.13; H3 0.80 -2.10 2.94; H4 -1.45 -2.38 4.01; Cl5 0.80 -3.15 5.60; H(l) 2.74 -1.40 1.76; H(l) -0.76 -3.73 2.02; O(l) -1.13 -0.86 1.61"}, "notes": ["Some of the clean face's values are from a cell of another width.", "SiH2Cl2* is bound differently on the clean face (Si to 1 Co; H to 1 Co; Cl to 1 Co), so the two faces' values are of unlike states."], "doubts": ["Some of these results are doubtful; see the notes after them."], "notes_on_the_results": {"doubts": ["On PET-MAD 10 of 56 starts of SiH2Cl2* broke up, so it may split where it reaches the slab, as most of those starts put it in a ready hole in the layer. Its state is only the lowest that stayed whole.", "In rev-vdW-DF2 1 of 3 starts of SiH2Cl2* on the clean face didn't stay as they were. The lowest of those became SiHCl2* + H*, 0.18 eV above the given state, which may be short-lived.", "On PET-MAD 21 of 112 starts of SiH2Cl2* on the clean face broke up, so it may split as it lands. Its state is only the lowest that stayed whole."]}, "run_times": ["a search for a fragment's layers with the learned potential PET-MAD (268 atoms): 9,609 s on 16 vCPUs (AMD EPYC).", "anneals by molecular dynamics, and relaxations with a learned potential, and not DFT (184 atoms): 136 s on one shared H100.", "relaxations with a learned potential, and not DFT, 2 runs (184 to 189 atoms): 2 to 3 s each on one shared H100.", "rev-vdW-DF2 relaxation of a slab in our DFT code, 8 runs (184 to 189 atoms): 421 to 1,639 s each on 16 vCPUs (AMD EPYC, Intel Xeon).", "rev-vdW-DF2 single point on a slab in our DFT code, with a search for lower electronic states, 3 runs (184 to 189 atoms): 101 to 5,794 s each on 16 vCPUs (AMD EPYC, Intel Xeon).", "a search for a fragment's poses with the learned potential PET-MAD (133 atoms): 1,184 s on 16 vCPUs (AMD EPYC).", "a search for a fragment's poses among spectators with the learned potential PET-MAD (189 atoms): 3,839 s on 16 vCPUs (Intel Xeon).", "r²SCAN+rVV10 single point on a slab in our DFT code, with a search for lower electronic states, 2 runs (184 to 189 atoms): 303 to 383 s each on 16 vCPUs (AMD EPYC).", "optB88-vdW single point on a slab in our DFT code, with a search for lower electronic states, 2 runs (184 to 189 atoms): 100 to 105 s each on 16 vCPUs (AMD EPYC, Intel Xeon).", "RPBE single point on a slab in our DFT code, with a search for lower electronic states, 2 runs (184 to 189 atoms): 63 to 71 s each on 16 vCPUs (AMD EPYC).", "rev-vdW-DF2 force constants of an adsorbate by finite differences in our DFT code (189 atoms): 3,175 s on 16 vCPUs (Intel Xeon).", "rev-vdW-DF2 relaxation with a molecule's height held in our DFT code, with the learned potential PET-MAD choosing the steps (189 atoms): 380 s on 16 vCPUs (AMD EPYC)."]}